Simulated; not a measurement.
{"formula": "Eu2AlTiO6", "space_group": "P2_1/c", "property": "plasma frequency and Fermi velocity", "method": {"name": "r²SCAN", "program": "The DFT code and BoltzTraP2 26.3.1", "known_error": "In our tests on 28 metals, its plasma frequencies missed the measured ones by 13% in the median and were mostly too high, most of all in the magnets Fe and FeSn, at 1.7 and 2.6 times the measured."}, "notes": ["BoltzTraP2 interpolated the bands from 700 irreducible k-points. The sums over the Fermi surface are at 300 K, without spin–orbit coupling. The plasma frequency is Drude's, unscreened. All electrons are taken to have one mean free path λ, which isn't calculated. Correlations that make electrons heavier are left out.", "r²SCAN puts europium's filled 4f states too high, so the real crystal may be a semiconductor, with no Fermi surface.", "These are the figures of the magnetic order that is given, and can change much with that order.", "The remaining notes are on the crystal's structure and ground state.", "r²SCAN can make the volume of a compound of divalent Eu 5% too small. It also binds trivalent Eu too weakly, by about 0.6 eV for each Eu atom beyond its usual error, in our test against measurement.", "r²SCAN can choose the wrong magnetic order in a metal."], "caution": "The crystal's structure or ground state is in some doubt; see the notes after the results.", "structure": {"cell": {"a": 5.396, "b": 5.39, "c": 9.349, "beta": 125.21}, "sites": [["Eu", "4e", 0.2465, 0.0196, 0.7496], ["Al", "2a", 0, 0, 0], ["Ti", "2d", 0.5, 0, 0.5], ["O", "4e", 0.1933, 0.2271, 0.4725], ["O", "4e", 0.2445, 0.7207, 0.4722], ["O", "4e", 0.3002, 0.0066, 0.2467]], "relaxed_in": "r²SCAN", "starting_structure": "a guess, made by putting other elements into another crystal's structure, and relaxing or resizing it with learned potentials"}, "values": {"plasma_frequency_eV": 0.54, "rms_fermi_velocity_1e5_m_per_s": 0.3, "resistivity_times_mean_free_path_1e-16_ohm_m2": 52.8, "lowest_plasma_frequency_eV": 0.24, "highest_plasma_frequency_eV": 0.73, "resistivity_times_mean_free_path_along_best_axis_1e-16_ohm_m2": 30.8, "resistivity_times_mean_free_path_along_worst_axis_1e-16_ohm_m2": 219, "spin_polarisation_of_current_percent": 100}, "ground_state": {"method": "r²SCAN", "program": "dft", "energy_above_hull_meV_per_atom": 0, "magnetic_order": "ferromagnetic", "kind_of_order_is_decided_in_this_method": false}, "notes_on_the_results": {"notes": ["The plasma frequency is 0.73 eV along a, 0.54 along b and 0.24 normal to the ab plane, with a root mean square of 0.54.", "The resistivity times λ is 30.8 × 10⁻¹⁶ Ω m² along a, 50.5 along b and 219 normal to the ab plane, with a harmonic mean of 52.8.", "The mean plasma frequency is 0.54 eV for the majority spin and 0.00 eV for the minority spin, which add in squares. In these sums the two spins have 1.39 and 0.00 states per eV and atom. With one relaxation time, the current's spin polarisation is 100%, in favour of the majority spin.", "The remaining notes are on the crystal's structure and ground state.", "Its Eu has a moment of about 6 μB, which marks it as trivalent, or nearly so. The real trivalent ion has no moment in its ground state, since its orbital moment, which is left out here, cancels its spin. r²SCAN also puts its one empty majority-spin 4f level at or just above the Fermi level, which closes any real gap or makes it far too narrow.", "The magnetic order is undecided, since the lowest states are too close to rank with confidence.", "r²SCAN puts europium's filled 4f states too high, which often closes a gap, and then makes its magnetic order unreliable. In that functional the crystal's electrons nearly fill whole bands, so the real one may well be a semiconductor."]}, "run_times": {"this_property": ["r²SCAN single point with band energies, 6 runs (20 atoms, 392 k-points, spin-polarised): from 33 s (bands at 350 k-points) to 1.8 min (bands at 260 k-points) on 16 vCPUs, summing to 7.2 min.", "BoltzTraP2, band interpolation and Boltzmann transport, 3 runs (20 atoms, 10 bands): from 4 s (104 irreducible k-points) to 6 s (700 irreducible k-points) on 4 vCPUs (AMD EPYC), summing to 14 s.", "Together these used 1.9 vCPU-hours."]}}